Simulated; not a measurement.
{"series": "Scattering at Cr3Si(100), ending in Cr and Si, under a thin layer or a sheet", "what_changes": "the layer", "about": "These values are gathered from the members' own records, and the series may have further members that aren't given here. A pair of members is compared in the methods that have both. The methods disagree on it if two put it in opposite orders, each by more than any stated margin, and it's otherwise too close to tell if one is within that margin. Signs are counted likewise. A percentage is null where the mean size is within the margin. Agreement between methods doesn't show that they're right.", "quantities": [{"quantity": "drift_lost", "methods_and_checks": ["Plane-wave PAW DFT in the DFT code gave the probabilities with which the face reflects each Bloch state at the Fermi level of a half-infinite crystal into each other one. Boltzmann's equation then gave what that costs a current along the face, with the crystal's own band velocities and one mean free path for all states. Nothing is fitted. Structures were relaxed in r²SCAN (with rVV10 under a sheet), in cells about 1 nm wide, but for steps and ordered layers. A learned potential first relaxed any defects and roughness, and annealed or melted any cover that was laid at random, which may have ordered. All methods share those structures. Faces and their endings were chosen by their geometry, and not by their energies. drift_lost is 0 for a face that keeps every electron's velocity along it, and 1 for a diffuse one, and it passes 1 where electrons are turned back. One minus it is the specularity that gives a thick film the same resistivity under Fuchs' boundary condition on this crystal's own Fermi surface. That isn't the one that the free-electron formula would fit, nor the share that keeps its wavevector. The added resistivity times the thickness is for one such face on a film that is much thicker than the mean free path, and doesn't depend on that path. Both are means over the current's directions in the face, unless one is named. A point defect's cross-section is the rise in drift_lost over the flat bare face's, times the area for each defect. The atoms are frozen. Left out are roughness on scales beyond the cell, any conduction by surface states or by a covering layer itself, collisions while an electron lingers at the face, and a thin film's own quantised bands. This method missed its lab check. The main method differed from 14 measured rises in resistivity of thin single-crystal films, of 6 elemental metals, by a factor of 1.8 on average (all too low), with a guessed roughness or cover and the other face diffuse. In the one magnet it was over fourfold too low. It differed from 12 measured effects of covering or roughening a face by a factor of 2.0 on average, and on differences between one metal's covers did hardly better than predicting none. Nearly all of those measurements are from one laboratory. No compound has a firm check. Earlier calculations of scattering at faces missed too. For adsorbates in eight small cells, a cutoff of 570 eV, a thicker slab and a denser self-consistent mesh each moved drift_lost by at most 1.5%, four times the summed k-points by at most 3% (but one bare face's by 7%), and a deeper and finer relaxation by at most 6%. Cells 1.5 times as wide moved it by at most 3% for four rough faces and by +13% for an oxidised one, and raised four lone adsorbates' cross-sections by 0 to 23%. A smearing of 0.2 eV can itself change a face's reflections. Quantum wave packets, in tight-binding models fitted to DFT, were run on wide unrelaxed films 4 to 10 nm thick, with a lifetime of 15 fs. Their rise over the bulk's resistivity was the following multiple of this model's for the same finite film: 1.07 to 1.4 for rough Cu(111) and Cu(100), 1.4 to 1.6 for rough Rh(111), 1.6 to 2.4 for rough Mo(100), 0.8 to 0.9 for flat Cu(111), 1.2 to 1.3 for flat Rh(111), and 1.6 to 1.9 for flat Mo(100). On flat Cu(100) they gave a rise of 2 to 4%, where this model gives under 0.5%."], "members": [{"member": "flat and bare"}, {"member": "a thin quenched layer of Al2O3"}, {"member": "a thin quenched layer of SiO2"}, {"member": "a thin quenched layer of TiN"}]}]}